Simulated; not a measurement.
{"material": "amorphous Nd₀.₆Hf₀.₄O₁.₇ on GaN", "family": "amorphous insulators on GaN and silicon carbide", "design": {"channel": "GaN", "host": "Nd", "guest": "Hf", "share": 0.4, "nitrogen": 0}, "what": "one cell of amorphous Nd₀.₆Hf₀.₄O₁.₇", "formula": "Hf15Nd22O63", "method": "Quenched from the melt with the learned potential PET-MAD, which also gave the vibrations, and relaxed with its cell in r²SCAN (our DFT code). The gap with vibrations is from one snapshot, so its difference from the gap at rest is noisy. A gap is at Γ. It passes over one filled level for every 20 anions, and up to as many empty ones that are spread over fewer than ten atoms. The optical permittivity is from r²SCAN in VASP.", "check_against_measurements": {"summary": "Barriers for holes were compared with 18 photoemission values from three groups, mostly of simple oxides on GaN. A change of insulator within one group's values was 0.63 eV off, against 1.03 eV for predicting no change, but among the metal oxides alone it was hardly better than predicting no change. Barriers for electrons failed the same check (1.6 eV off, no better than no change), and oxynitrides, the interface's own dipole and the other properties are unchecked.", "properties": {"barrier for holes": {"bar": "missed, with an error in a change of 0.63 eV, where 0.5 was allowed and predicting no change gives 1.03", "least_change_taken_as_resolved": "0.65 eV"}}, "failed": {"barrier for electrons": "an error in a change of 1.63 eV, against a bar of 0.50 and 1.60 for predicting no change"}}, "known_limit": "Against 12 measured cases on GaN and SiC, ten of this method's conduction edges were within about 0.8 eV, as often high as low. MgO's was about 3 eV too low, and that of an oxide of Al and Ti 1.5 eV too high. So a change in the barrier for electrons between insulators was no better than predicting none. Where our DFT code holds a lanthanide's 4f shell in the core, it uses pslibrary's PAW files with an added f projector. That projector was set by agreement with VASP, so a repeat in VASP isn't wholly independent.", "caveats": ["The learned potential treated Nd as La. DFT has Nd with its 4f shell in the core, so the edges leave out any 4f levels.", "By our own rule, a cell is partly crystallised if its cations' strongest Bragg peak is over half a perfect crystal's. Glassy ones have 0.15 to 0.4 of it, and some lie between.", "The hybrid's gaps of these glasses can miss those of real films by about 2 eV either way. Silica's is 9.9 eV against a measured 8.9 (Afanas'ev and Stesmans, 2000), and MgO's barriers on GaN are 2.3 eV for holes and 0.1 for electrons, against a measured 1.2 and 2.8 (Supardan and colleagues, 2019)."], "quench_ps": 13.8, "partly_crystallised": false, "density_g_cm3": 7.681, "optical_permittivity_zz": 4.083, "gap_ev": {"r2scan": 4.175, "hse06": 5.192, "dielectric_dependent_pbe0": 5.896, "dielectric_dependent_pbe0_with_vibrations": 5.595}, "cations": {"Hf": {"anions_around": 5.8, "median_bond_angstrom": 2.079}, "Nd": {"anions_around": 7.136, "median_bond_angstrom": 2.451}}, "largest_force_left_ev_angstrom": 0.051, "structure_from_learned_potential": {"lattice_angstrom": [[11.553, 0.0, 0.0], [0.0, 11.553, 0.0], [0.0, 0.0, 11.553]], "sites_fractional": [["O", 0.2534, 0.7865, 0.7964], ["Hf", 0.8855, 0.9321, 0.9857], ["Nd", 0.644, 0.4944, 0.9853], ["Hf", 0.1725, 0.3115, 0.3149], ["O", 0.0193, 0.6434, 0.7189], ["O", 0.5568, 0.2387, 0.4378], ["O", 0.842, 0.3416, 0.444], ["Hf", 0.4826, 0.2594, 0.8258], ["Hf", 0.1775, 0.6877, 0.6258], ["Nd", 0.4369, 0.5835, 0.7321], ["O", 0.7671, 0.4539, 0.1693], ["O", 0.2738, 0.0314, 0.806], ["Hf", 0.7438, 0.6321, 0.6405], ["Nd", 0.4799, 0.3883, 0.2773], ["O", 0.9838, 0.3231, 0.7537], ["O", 0.249, 0.6137, 0.9913], ["O", 0.3349, 0.6706, 0.5435], ["O", 0.4413, 0.0302, 0.3591], ["Nd", 0.5778, 0.0759, 0.0361], ["O", 0.6787, 0.7635, 0.3332], ["Nd", 0.1355, 0.9835, 0.4748], ["Hf", 0.7689, 0.308, 0.2831], ["O", 0.8286, 0.3994, 0.9239], ["O", 0.2294, 0.5683, 0.749], ["O", 0.8052, 0.6461, 0.4732], ["Nd", 0.9403, 0.2002, 0.5476], ["O", 0.7731, 0.2023, 0.6646], ["Nd", 0.95, 0.8693, 0.7266], ["O", 0.0573, 0.4363, 0.3154], ["Nd", 0.63, 0.7961, 0.8685], ["O", 0.5987, 0.5537, 0.606], ["O", 0.2185, 0.6198, 0.2404], ["Nd", 0.2807, 0.4207, 0.9772], ["O", 0.6243, 0.2302, 0.2153], ["O", 0.115, 0.8459, 0.6115], ["O", 0.0697, 0.1865, 0.3755], ["O", 0.9971, 0.0313, 0.8615], ["Hf", 0.7317, 0.5948, 0.2894], ["O", 0.9101, 0.2794, 0.1885], ["O", 0.3363, 0.24, 0.2755], ["O", 0.8288, 0.0804, 0.0455], ["Nd", 0.6561, 0.039, 0.6864], ["Nd", 0.0856, 0.772, 0.2336], ["O", 0.6638, 0.4497, 0.3637], ["O", 0.1958, 0.0602, 0.2096], ["O", 0.4652, 0.8212, 0.2518], ["Hf", 0.28, 0.5791, 0.3929], ["O", 0.8381, 0.4815, 0.6399], ["O", 0.9878, 0.9111, 0.3481], ["Hf", 0.1332, 0.6606, 0.8748], ["O", 0.425, 0.2391, 0.9988], ["O", 0.3189, 0.3216, 0.7997], ["Nd", 0.4748, 0.819, 0.4593], ["O", 0.6386, 0.9771, 0.4836], ["O", 0.5341, 0.8517, 0.0321], ["O", 0.9043, 0.6171, 0.2624], ["O", 0.639, 0.1817, 0.8778], ["O", 0.9299, 0.0038, 0.5709], ["O", 0.2838, 0.4079, 0.417], ["Hf", 0.2904, 0.1777, 0.1108], ["O", 0.6315, 0.6393, 0.1492], ["O", 0.5526, 0.4103, 0.8095], ["O", 0.1764, 0.1648, 0.9832], ["O", 0.389, 0.0351, 0.0946], ["O", 0.0402, 0.5193, 0.9294], ["Nd", 0.3786, 0.1611, 0.5126], ["Nd", 0.9564, 0.5181, 0.4636], ["Nd", 0.8143, 0.8681, 0.4464], ["Nd", 0.1767, 0.9525, 0.9694], ["O", 0.7922, 0.1339, 0.3554], ["Hf", 0.9181, 0.484, 0.8026], ["Nd", 0.9705, 0.4582, 0.1291], ["O", 0.7688, 0.8225, 0.0506], ["Hf", 0.6162, 0.0931, 0.3481], ["O", 0.1221, 0.6284, 0.4745], ["Hf", 0.3343, 0.9415, 0.236], ["O", 0.245, 0.8557, 0.3628], ["O", 0.1804, 0.1592, 0.5821], ["Hf", 0.6346, 0.8206, 0.1684], ["O", 0.6508, 0.988, 0.2133], ["O", 0.3698, 0.9595, 0.5768], ["Nd", 0.3967, 0.6705, 0.12], ["O", 0.0285, 0.7974, 0.914], ["O", 0.1806, 0.3355, 0.14], ["O", 0.4977, 0.7774, 0.6961], ["O", 0.7742, 0.612, 0.8166], ["O", 0.5183, 0.6315, 0.9101], ["O", 0.5145, 0.9741, 0.8206], ["Nd", 0.8442, 0.1992, 0.8725], ["O", 0.2513, 0.8329, 0.1211], ["O", 0.4376, 0.5865, 0.328], ["O", 0.7644, 0.8075, 0.6433], ["Nd", 0.1611, 0.196, 0.7792], ["Nd", 0.6635, 0.356, 0.5729], ["Hf", 0.374, 0.907, 0.74], ["O", 0.0127, 0.926, 0.1051], ["O", 0.5079, 0.1943, 0.6657], ["O", 0.4419, 0.4667, 0.0904], ["O", 0.7785, 0.9521, 0.8377], ["Nd", 0.9667, 0.087, 0.2214]]}, "structure_after_r2scan": {"lattice_angstrom": [[11.033, -0.196, 0.055], [-0.196, 11.432, 0.375], [0.055, 0.375, 11.772]], "sites_fractional": [["O", 0.2327, 0.8333, 0.8556], ["Hf", 0.8876, 0.9402, 0.9781], ["Nd", 0.6246, 0.4511, 0.9801], ["Hf", 0.1779, 0.2916, 0.3011], ["O", 0.001, 0.6497, 0.7458], ["O", 0.5659, 0.2434, 0.4319], ["O", 0.8465, 0.3368, 0.4423], ["Hf", 0.4692, 0.2443, 0.8044], ["Hf", 0.1556, 0.6563, 0.642], ["Nd", 0.4385, 0.5553, 0.7031], ["O", 0.8027, 0.4466, 0.1362], ["O", 0.3351, 0.0817, 0.8114], ["Hf", 0.7502, 0.6402, 0.6433], ["Nd", 0.4898, 0.3923, 0.2908], ["O", 0.9879, 0.3251, 0.7591], ["O", 0.198, 0.6154, 0.0394], ["O", 0.314, 0.643, 0.5436], ["O", 0.4312, 0.0379, 0.3654], ["Nd", 0.5952, 0.0345, 0.0038], ["O", 0.7263, 0.7476, 0.2952], ["Nd", 0.1302, 0.9781, 0.4894], ["Hf", 0.7913, 0.3125, 0.2757], ["O", 0.7976, 0.3764, 0.9011], ["O", 0.2346, 0.6004, 0.7878], ["O", 0.8671, 0.6923, 0.5111], ["Nd", 0.9541, 0.1965, 0.5423], ["O", 0.779, 0.1902, 0.6554], ["Nd", 0.9445, 0.8652, 0.7278], ["O", 0.0993, 0.4368, 0.3402], ["Nd", 0.605, 0.7518, 0.8959], ["O", 0.6033, 0.5766, 0.58], ["O", 0.1978, 0.6399, 0.2899], ["Nd", 0.3053, 0.4589, 0.9571], ["O", 0.635, 0.2478, 0.2147], ["O", 0.1217, 0.8226, 0.6202], ["O", 0.084, 0.1596, 0.38], ["O", 0.0205, 0.0403, 0.8607], ["Hf", 0.7575, 0.5918, 0.22], ["O", 0.9618, 0.2897, 0.2129], ["O", 0.3515, 0.2397, 0.2611], ["O", 0.8318, 0.0919, 0.0355], ["Nd", 0.6585, 0.0181, 0.6788], ["Nd", 0.0765, 0.7898, 0.2421], ["O", 0.6986, 0.4676, 0.3335], ["O", 0.1986, 0.0786, 0.1876], ["O", 0.4607, 0.8179, 0.2756], ["Hf", 0.2527, 0.5342, 0.4151], ["O", 0.8355, 0.4818, 0.6364], ["O", 0.9829, 0.9213, 0.3475], ["Hf", 0.1147, 0.6795, 0.8995], ["O", 0.4467, 0.2909, 0.9779], ["O", 0.3213, 0.3557, 0.7785], ["Nd", 0.4308, 0.8284, 0.4808], ["O", 0.6278, 0.9722, 0.4784], ["O", 0.4946, 0.8123, 0.0494], ["O", 0.9373, 0.6181, 0.2429], ["O", 0.6256, 0.1691, 0.8607], ["O", 0.9284, 0.9952, 0.5677], ["O", 0.2994, 0.3581, 0.4276], ["Hf", 0.3207, 0.2094, 0.0942], ["O", 0.6483, 0.64, 0.0956], ["O", 0.5657, 0.3901, 0.7538], ["O", 0.1992, 0.1907, 0.9737], ["O", 0.4049, 0.0545, 0.0863], ["O", 0.0239, 0.5148, 0.9326], ["Nd", 0.3739, 0.1679, 0.5091], ["Nd", 0.9341, 0.5219, 0.4441], ["Nd", 0.8068, 0.8736, 0.4458], ["Nd", 0.1902, 0.9829, 0.9854], ["O", 0.7996, 0.1306, 0.3423], ["Hf", 0.9078, 0.4767, 0.8039], ["Nd", 0.0257, 0.4732, 0.1301], ["O", 0.7281, 0.864, 0.0331], ["Hf", 0.6124, 0.0998, 0.3384], ["O", 0.106, 0.5344, 0.5406], ["Hf", 0.3367, 0.9586, 0.2359], ["O", 0.2414, 0.8751, 0.3686], ["O", 0.1622, 0.1533, 0.5968], ["Hf", 0.6167, 0.8211, 0.1779], ["O", 0.633, 0.9903, 0.2085], ["O", 0.3456, 0.9677, 0.5894], ["Nd", 0.3649, 0.6652, 0.1616], ["O", 0.9848, 0.7945, 0.9241], ["O", 0.1996, 0.3534, 0.1301], ["O", 0.4536, 0.7729, 0.6953], ["O", 0.749, 0.6042, 0.8171], ["O", 0.482, 0.577, 0.8922], ["O", 0.5293, 0.9365, 0.832], ["Nd", 0.8402, 0.1914, 0.8523], ["O", 0.2486, 0.8463, 0.135], ["O", 0.4147, 0.5644, 0.3377], ["O", 0.7456, 0.8187, 0.6569], ["Nd", 0.1623, 0.2124, 0.7796], ["Nd", 0.6664, 0.3441, 0.5822], ["Hf", 0.3651, 0.9128, 0.7562], ["O", 0.0116, 0.9319, 0.1021], ["O", 0.5107, 0.1843, 0.6495], ["O", 0.4406, 0.4751, 0.1108], ["O", 0.7929, 0.9718, 0.8263], ["Nd", 0.969, 0.0858, 0.2165]]}, "run_times": ["r²SCAN and HSE06 on the channel's crystal in our DFT code (4 atoms): 11 s on 16 vCPUs (Intel Xeon).", "melt, quench and vibrations of the glass with PET-MAD, 6 runs (100 atoms): 715 to 1,890 s each on 4 vCPUs (AMD EPYC, Intel Xeon).", "r²SCAN relaxation of the glass in our DFT code, 6 runs (100 atoms): 227 to 576 s each on 16 vCPUs (AMD EPYC, Intel Xeon).", "levels of the glass in our DFT code, once with HSE06 and twice with dielectric-dependent PBE0, 6 runs (100 atoms): 357 to 734 s each on 16 vCPUs (AMD EPYC, Intel Xeon).", "melt and quench of the insulator on the channel with PET-MAD, 10 runs (277 atoms): 622 to 1,623 s each on 16 vCPUs (AMD EPYC, Intel Xeon).", "r²SCAN relaxation of the stack in our DFT code, 10 runs (367 atoms): 626 to 1,255 s each on 16 vCPUs (AMD EPYC, Intel Xeon)."]}